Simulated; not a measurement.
{"formula": "AgTe", "space_group": "Pnma", "property": "relaxed structure and ground state", "method": {"name": "PBEsol", "program": "VASP 6.6.1", "in_general": "The crystal is relaxed with density functional theory in VASP, a plane-wave PAW code, using PBEsol, a GGA functional, with spin. DFT starts from a learned potential's guess (PET-MAD or PET-OMat) where that lies near the starting structure, and from the starting structure too where the guess goes far. A few collinear magnetic orders are tried wherever a moment survives, and the relaxation keeps the starting symmetry unless such an order lowers it. All this is at 0 K, for perfectly ordered crystals, without zero-point energy, spin–orbit coupling, a Hubbard U or long-range dispersion forces. VASP gives the energies, forces and stresses, and our own optimiser moves the atoms and the cell, with the stress corrected for the finite cutoff.", "caveats": ["Spin–orbit coupling, which is left out, may narrow or close this gap. In our tests on 257 tellurides, pooled over methods from PBE and r²SCAN to hybrids and G₀W₀, it took 0.2 eV off the gap in the median, and up to 0.6."]}, "values": {"volume_Å3_per_atom": 25.0, "density_g_per_cm3": 7.82, "formation_energy_eV_per_atom": -0.016, "band_gap_eV": 0.27, "least_direct_gap_eV": 0.32, "magnetic_order": "none"}, "structure": {"cell": {"a": 19.676, "b": 8.854, "c": 4.592}, "sites": [["Ag", "4c", 0.0571, 0.25, 0.2055], ["Ag", "4c", 0.3472, 0.25, 0.2274], ["Ag", "8d", 0.0687, 0.0068, 0.6131], ["Te", "4c", 0.2446, 0.25, 0.8076], ["Te", "4c", 0.4728, 0.25, 0.8], ["Te", "8d", 0.1589, 0.0241, 0.0764]], "relaxed_in": "PBEsol", "starting_structure": "a measured one from the Crystallography Open Database", "before_relaxation": {"space_group": "Pnma", "cell": {"a": 20.1, "b": 8.882, "c": 4.614}, "sites": [["Ag", "4c", 0.0513, 0.25, 0.1669], ["Ag", "4c", 0.3442, 0.25, 0.2433], ["Ag", "8d", 0.0656, 0.0201, 0.6499], ["Te", "4c", 0.2368, 0.25, 0.851], ["Te", "4c", 0.4664, 0.25, 0.8417], ["Te", "8d", 0.1578, 0.0228, 0.0999]]}}, "measured": ["Measured at an unlisted temperature: a = 20.100 Å, b = 8.882 Å and c = 4.614 Å (Bindi et al., American Mineralogist 89, 1043, 2004; COD 9003495). The relaxed volume is 2.9% smaller. In the measured cell, the relaxed fractional coordinates put every atom within 0.26 Å of its measured place. One Ag atom's 2 nearest Ag in the measured crystal lie at a mean of 3.04 Å, and in the relaxed one the same atoms lie at a mean of 2.86 Å. Either the calculation or the measurement may be at fault, since published coordinates are often much less sure than the cell."], "notes_on_the_results": {"notes": ["Relaxed AgTe: space group Pnma, 32 atoms in the primitive cell, 25.00 Å³ per atom, 7.82 g/cm³", "Neighbours: Ag1 has 4 Te (1 at 2.81, 1 at 2.85 and 2 at 2.89 Å) and 6 Ag (2 at 2.86, 2 at 3.46 and 2 at 3.48 Å). Ag2 has 6 Te at 2.79 to 3.61 Å and 2 Ag at 2.86 Å [2 more Te at 3.85 Å]. Ag3 has 4 Te at 2.78 to 3.04 Å and 5 Ag (3 at 2.86 to 2.90 and 2 at 3.46 to 3.48 Å). Te1 has 2 Ag at 2.79 and 3.34 Å and 4 Te (2 at 2.89 and 2 at 3.26 Å). Te2 has 8 Ag (7 at 2.81 to 3.16 and 1 at 3.61 Å). Te3 has 4 Ag at 2.78 to 3.04 Å and 2 Te at 2.89 and 3.26 Å.", "Formation energy: −0.016 eV per atom, from fcc Ag (space group Fm-3m) and trigonal Te (space group P3_121).", "Magnetism: no moments survive from a start with parallel spins.", "Band gap (PBEsol): 0.27 eV, indirect, from a point near k = (0, 0, 0.11) to Γ. At their nearest, the two edges' k-points lie 0.15 Å⁻¹ apart. The least direct gap is 0.32 eV, at Γ. Spin–orbit coupling, which is left out, may narrow or close this gap. In our tests on 257 tellurides, pooled over methods from PBE and r²SCAN to hybrids and G₀W₀, it took 0.2 eV off the gap in the median, and up to 0.6. Here k is in the reciprocal axes of the conventional cell."]}, "run_times": {"this_calculation": ["The learned potential PET-MAD, first guess at the structure, which DFT may not use (32 atoms): 17 s on 4 vCPUs (Intel Xeon).", "VASP, PBEsol single point, 3 runs (32 atoms): from 6.3 min (30 k-points) to 9.8 min (48 k-points) on 32 vCPUs, summing to 23 min.", "The learned potential PET-OMat, finite-difference Hessian to precondition DFT's relaxation (32 atoms): 10 s on 4 vCPUs (Intel Xeon).", "VASP, PBEsol relaxation (32 atoms, 12 k-points, 9 steps): 55 min on 32 vCPUs (Intel Xeon).", "VASP, PBEsol single point with band energies (32 atoms, 30 k-points, bands at 90 k-points): 24 min on 32 vCPUs (AMD EPYC).", "Together these used 54 vCPU-hours."]}}